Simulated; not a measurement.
{"formula": "Ba3MgTa2O9", "space_group": "P-3m1", "property": "point defect", "of": {"defect": "Ba on Mg's site"}, "method": {"name": "r²SCAN supercell at one k-point, searched from several starting structures in PBEsol, corrected for its size, and set against HSE06's band edges", "program": "VASP 6.6.1, with our DFT code for the band edges and the permittivity, and pydefect 0.10.1 for the correction"}, "notes": ["Charges from +2 to −2 were calculated, in a supercell of 90 atoms whose images lie 10.0 Å apart. There, at one mean-value k-point, away from Γ, VASP relaxed 17 defect structures with PBEsol, and then, with r²SCAN, the best at each charge that the defect held. A relaxation stops, often at its first step in the second functional, once it is predicted to gain under 4 meV more in the first or 8 meV in the second, and that gain is counted. One that runs out of steps may have up to 50 meV left. The size correction (after Kumagai and Oba) uses a static permittivity of 23 to 30 by axis.", "The band edges are HSE06's, by our DFT code, 4.9 eV apart. Aligned by the mean electrostatic potential, HSE06's valence-band top lies 0.75 eV below r²SCAN's, and its conduction-band bottom 0.28 eV above r²SCAN's, whose gap is 3.83 eV with the supercell's settings. These values leave out spin–orbit coupling, which narrows the ground state's gap by 0.09 eV. Unless it is said below, a deep level stays put while those edges move, so its depth changes by that edge's shift.", "An electron that might trap itself beside it wasn't sought. Only the nearest neighbours are listed, so longer bonds may be left out.", "The remaining notes are on the crystal's structure and ground state.", "In a wide-gap oxide of Ti, V, Nb, Ta, Mo or W, the gap in r²SCAN is typically 0 to 15% below the measured edge of absorption, by our tests."], "caution": "Some of these results are doubtful; see the notes after them.", "structure": {"cell": {"a": 5.781, "c": 7.103}, "sites": [["Ba", "1a", 0, 0, 0], ["Ba", "2d", "1/3", "2/3", 0.3363], ["Mg", "1b", 0, 0, 0.5], ["Ta", "2d", "1/3", "2/3", 0.823], ["O", "3e", 0.5, 0, 0], ["O", "6i", 0.1719, 0.8281, 0.6752]], "relaxed_in": "r²SCAN", "starting_structure": "a measured one from the Crystallography Open Database"}, "values": {"stable_charges": null, "transition_levels": null}, "ground_state": {"method": "r²SCAN", "program": "our DFT code", "energy_above_hull_meV_per_atom": 0, "magnetic_order": "none"}, "notes_on_the_results": {"notes": ["The defect's levels aren't settled, since at a charge of +2 a run didn't finish or didn't settle.", "The study goes on without counting those runs of the defect, so none of the numbers below is settled. As the Fermi level rises through the gap, the defect's charge goes from +1 to 0. (+1/0) lies 1.21 eV above the valence-band top and 3.64 eV below the conduction-band bottom: its hole traps itself on a pair of O that were 2.73 Å apart. That comes from the closed shell's own orbital, counted from the band edge, which avoids the self-interaction that spreads such a carrier. This level moves with that edge, so HSE06's shift is no part of its depth. This study doesn't try the perfect crystal, which may trap a hole as deeply by itself.", "At a charge of 0, it has 6 O at 2.32 to 2.49 Å, where Mg had 6 O at 2.12 Å, and lies 0.3 Å off the site. At a charge of +1 the defect has the trapped hole. It is shared by two O, which close from 2.73 to 2.16 Å and hold 60% and 24% of its orbital.", "Formation energy, not settled: 3.73 eV with the Fermi level in mid-gap (2.52 eV at the valence-band top and 3.73 eV at the conduction-band bottom), under the conditions of growth that favour the defect most, with chemical potentials, counted from the elements at 0 K, of −0.24 eV for Ba and −1.42 eV for Mg, in equilibrium with solid Ba₄Ta₂O₉ from the Materials Project. Under the conditions that favour it least, it costs 2.25 eV more.", "At a charge of +1 the defect can capture an electron from the conduction-band bottom, which frees 3.64 eV. Its luminescence isn't settled, since its levels aren't, so these numbers are only for information. The atoms then move, by 11.2 amu^½ Å in mass-weighted distance, and give 1.72 eV to phonons, so the emission peaks at 1.92 eV. Of that relaxation, 0.31 eV is the correction for the cell's size, mostly for the ions' polarisation beyond it. The motion and its forces are only those within the cell. By the forces that set off that motion, the phonons' mean energy is 53 meV, and so the Huang–Rhys factor is 32. That makes the band 0.71 eV wide at half its height in the cold, and 0.81 eV at 300 K. The two states' parabolas cross 0.54 eV up, which is the classical barrier to capture without light. Any error in HSE06's gap passes into these energies.", "At a charge of +2 at least one starting structure didn't settle, or rearranged the whole cell, and is left out."], "on_the_method": {"known_error": "This sort of defect wasn't checked systematically, but donors' levels deeper than 0.1 eV were 0.4 eV from measured ones on average, and anion vacancies' 0.6 eV; formation energies were 0.5 eV off for Schottky and Frenkel pairs, nearly all in halides, and a like calculation of neutral oxygen vacancies was 0.8 eV off."}}, "run_times": {"this_property": ["Our DFT code, r²SCAN single point (15 atoms, 4×4×4 k-mesh): 9 s on 4 vCPUs (AMD EPYC).", "Our DFT code, HSE06 single point with band energies (15 atoms, 36 k-points, bands at 1 k-point): 26 s on 16 vCPUs (AMD EPYC).", "Our DFT code, r²SCAN single point with band energies (15 atoms, 100 k-points, bands at 4 k-points): 12 s on 4 vCPUs (AMD EPYC).", "Our DFT code, r²SCAN DFPT Γ-point phonons, permittivity and Born charges with their ground state (15 atoms, 4×4×4 k-mesh, further k-points of its own for the field's response): 30 s on 16 vCPUs (AMD EPYC).", "pydefect, finite-size charge corrections, 25 runs: 2 to 6 s each on 4 vCPUs, summing to 73 s.", "Its runs, timed or not, include those on the perfect crystal, and any on an element, but not those behind its hull of competing phases."]}}